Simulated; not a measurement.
{"series": "Binding of C₇H₃NO₄²⁻, to give M(II) with 1 × dipicolinate, at a net charge of 0", "what_changes": "the element M", "about": "These values are gathered from the members' own records, and the series may have further members that aren't given here. A pair of members is compared in the methods that have both. The methods disagree on it if two put it in opposite orders, each by more than any stated margin, and it's otherwise too close to tell if one is within that margin. Signs are counted likewise. A percentage is null where the mean size is within the margin. Agreement between methods doesn't show that they're right.", "quantities": [{"quantity": "log₁₀ K of binding, with 12 outer waters", "methods_and_checks": ["Single points in def2-TZVPD and SMD water, with any CCSD(T) in a local approximation (DLPNO) and near its basis limit, on B3LYP-D4's structures and vibrations of the lowest forms that a learned potential proposed, at 25 °C. Any CCSD(T) has ωB97M-V's outer waters. All methods share their arrangements, which scatter by about 6 kJ/mol a solute, so small differences between members may be chance. Against 553 binding constants that were measured, or follow from measured constants, ωB97M-V's values with 12 outer waters were 2.5 powers of ten off on average (50% of their mean size), with a mean error of +1.8. The other methods' average misses were: PBE0-D3(BJ) 3.3, r²SCAN-D4 2.9, CCSD(T) 2.5 (on 131). Between like-charged cases that differ only in the ion or the ligand, the 2741 changes were off by 67% of their measured mean size, and 92% of the 1754 of a power of ten or more had the right sign. Within one oxidation state, the 2708 changes were off by 67% of their measured mean size, and 92% of the 1736 of a power of ten or more had the right sign. The check of ωB97M-V, whose marks were 2 powers of ten, 50% and 85%, was missed."], "members": [{"member": "Co", "note": "[Co(H₂O)₆]²⁺ + C₇H₃NO₄²⁻ ⇌ [Co(C₇H₃NO₄)(H₂O)₃] + 3 H₂O. Its record lists a doubt.", "ωB97M-V": 9.7, "PBE0-D3(BJ)": 12.3, "r²SCAN-D4": 11.8}, {"member": "Ni", "note": "[Ni(H₂O)₆]²⁺ + C₇H₃NO₄²⁻ ⇌ [Ni(C₇H₃NO₄)(H₂O)₃] + 3 H₂O. Its record lists a doubt.", "ωB97M-V": 12.1, "PBE0-D3(BJ)": 14.7, "r²SCAN-D4": 14.5}, {"member": "Cu", "note": "[Cu(H₂O)₆]²⁺ + C₇H₃NO₄²⁻ ⇌ [Cu(C₇H₃NO₄)(H₂O)₂] + 4 H₂O. Its record lists a doubt.", "ωB97M-V": 13.5, "PBE0-D3(BJ)": 17.5, "r²SCAN-D4": 16.7}, {"member": "Zn", "note": "[Zn(H₂O)₆]²⁺ + C₇H₃NO₄²⁻ ⇌ [Zn(C₇H₃NO₄)(H₂O)₃] + 3 H₂O. Its record lists a doubt.", "ωB97M-V": 11.2, "PBE0-D3(BJ)": 13.6, "r²SCAN-D4": 12.6}], "agreement": {"margin": 0.5, "all methods": {"on_each_member's_sign": {"agree": 4, "disagree": 0}, "on_each_pair's_order": {"agree": 6, "disagree": 0}}, "PBE0-D3(BJ) against ωB97M-V": {"on_each_member's_sign": {"agree": 4, "disagree": 0}, "on_each_pair's_order": {"agree": 6, "disagree": 0}, "mean_difference": 2.9, "mean_absolute_difference_as_percent_of_the_mean_size": 24.9, "mean_absolute_difference_in_changes_between_members_as_percent_of_their_mean_size": 39.0}, "r²SCAN-D4 against ωB97M-V": {"on_each_member's_sign": {"agree": 4, "disagree": 0}, "on_each_pair's_order": {"agree": 6, "disagree": 0}, "mean_difference": 2.28, "mean_absolute_difference_as_percent_of_the_mean_size": 19.6, "mean_absolute_difference_in_changes_between_members_as_percent_of_their_mean_size": 46.3}}}, {"quantity": "log₁₀ K of binding, with no outer waters", "methods_and_checks": ["Single points in def2-TZVPD and SMD water, with any CCSD(T) in a local approximation (DLPNO) and near its basis limit, on B3LYP-D4's structures and vibrations of the lowest forms that a learned potential proposed, at 25 °C. Each species' form was chosen by ωB97M-V, allowing for outer waters, and so needn't be its lowest without them, or in another method. Against 553 binding constants that were measured, or follow from measured constants, ωB97M-V's values with no outer waters were 9.3 powers of ten off on average (185% of their mean size), with a mean error of +9.3. The other methods' average misses were: PBE0-D3(BJ) 10.0, r²SCAN-D4 10.1, LC-ωPBE-D3(BJ) 10.4, CCSD(T) 9.1 (on 188). Between like-charged cases that differ only in the ion or the ligand, the 2741 changes were off by 121% of their measured mean size, and 93% of the 1754 of a power of ten or more had the right sign. Within one oxidation state, the 2708 changes were off by 120% of their measured mean size, and 93% of the 1736 of a power of ten or more had the right sign. The check of ωB97M-V, whose marks were 2 powers of ten, 50% and 85%, was missed."], "members": [{"member": "Co", "note": "[Co(H₂O)₆]²⁺ + C₇H₃NO₄²⁻ ⇌ [Co(C₇H₃NO₄)(H₂O)₃] + 3 H₂O. Its record lists a doubt.", "ωB97M-V": 18.6, "PBE0-D3(BJ)": 19.7, "r²SCAN-D4": 20.6, "LC-ωPBE-D3(BJ)": 20.9}, {"member": "Ni", "note": "[Ni(H₂O)₆]²⁺ + C₇H₃NO₄²⁻ ⇌ [Ni(C₇H₃NO₄)(H₂O)₃] + 3 H₂O. Its record lists a doubt.", "ωB97M-V": 19.7, "PBE0-D3(BJ)": 20.6, "r²SCAN-D4": 21.2, "LC-ωPBE-D3(BJ)": 22.0}, {"member": "Cu", "note": "[Cu(H₂O)₆]²⁺ + C₇H₃NO₄²⁻ ⇌ [Cu(C₇H₃NO₄)(H₂O)₂] + 4 H₂O. Its record lists a doubt.", "ωB97M-V": 24.9, "PBE0-D3(BJ)": 27.1, "r²SCAN-D4": 28.3, "LC-ωPBE-D3(BJ)": 29.1}, {"member": "Zn", "note": "[Zn(H₂O)₆]²⁺ + C₇H₃NO₄²⁻ ⇌ [Zn(C₇H₃NO₄)(H₂O)₄] + 2 H₂O. Its record lists a doubt.", "ωB97M-V": 15.0, "PBE0-D3(BJ)": 15.9, "r²SCAN-D4": 16.0, "LC-ωPBE-D3(BJ)": 16.0}], "agreement": {"margin": 0.5, "all methods": {"on_each_member's_sign": {"agree": 4, "disagree": 0}, "on_each_pair's_order": {"agree": 6, "disagree": 0}}, "PBE0-D3(BJ) against ωB97M-V": {"on_each_member's_sign": {"agree": 4, "disagree": 0}, "on_each_pair's_order": {"agree": 6, "disagree": 0}, "mean_difference": 1.28, "mean_absolute_difference_as_percent_of_the_mean_size": 6.5, "mean_absolute_difference_in_changes_between_members_as_percent_of_their_mean_size": 13.3}, "r²SCAN-D4 against ωB97M-V": {"on_each_member's_sign": {"agree": 4, "disagree": 0}, "on_each_pair's_order": {"agree": 6, "disagree": 0}, "mean_difference": 1.98, "mean_absolute_difference_as_percent_of_the_mean_size": 10.1, "mean_absolute_difference_in_changes_between_members_as_percent_of_their_mean_size": 25.0}, "LC-ωPBE-D3(BJ) against ωB97M-V": {"on_each_member's_sign": {"agree": 4, "disagree": 0}, "on_each_pair's_order": {"agree": 6, "disagree": 0}, "mean_difference": 2.45, "mean_absolute_difference_as_percent_of_the_mean_size": 12.5, "mean_absolute_difference_in_changes_between_members_as_percent_of_their_mean_size": 31.2}}}, {"quantity": "the product's shortest bond from the centre to that ligand, in Å", "methods_and_checks": ["B3LYP-D4 in C-PCM water, with no outer waters. Each species' form was chosen by ωB97M-V, allowing for outer waters, and so needn't be its lowest without them, or in another method."], "members": [{"member": "Co", "note": "In [Co(C₇H₃NO₄)(H₂O)₃].", "B3LYP-D4": 2.043}, {"member": "Ni", "note": "In [Ni(C₇H₃NO₄)(H₂O)₃].", "B3LYP-D4": 1.974}, {"member": "Cu", "note": "In [Cu(C₇H₃NO₄)(H₂O)₂].", "B3LYP-D4": 1.916}, {"member": "Zn", "note": "In [Zn(C₇H₃NO₄)(H₂O)₄].", "B3LYP-D4": 2.048}]}]}